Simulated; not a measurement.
{"formula": "GeTe", "space_group": "R3m", "property": "point defect", "of": {"defect": "Cl on Te's site"}, "method": {"name": "DD-RSH-CAM supercell at one k-point, with the atoms relaxed from where r²SCAN+rVV10 left them after a search in PBEsol, and corrected for its size, with r²SCAN+rVV10's changes of energy in a larger supercell of 100 atoms", "program": "VASP 6.6.1, with our DFT code for the band gap and the permittivities, and pydefect 0.10.1 for the correction", "known_error": "This sort of defect wasn't checked systematically, but donors' levels deeper than 0.1 eV were 0.4 eV from measured ones on average, and anion vacancies' 0.2 eV; those tests had no larger supercell and no relaxation in the hybrid. This method failed a later check on impurities in Ge, which was that check's only host with a gap under 1 eV. It missed 3 of 7 measured levels, and we allowed at most a fifth. With each missed one put at a band edge, it was off by 30% of the gap on average, and a guess of mid-gap by 38%. That leaves out 23 more, which it hadn't settled or hadn't been run for."}, "notes": ["Charges from +1 to −1 were calculated, in a supercell of 50 atoms whose images lie 10.8 Å apart. There, at one mean-value k-point, away from Γ, VASP relaxed 15 defect structures with PBEsol, and then, with r²SCAN+rVV10, the best at each charge that the defect held. A relaxation stops, often at its first step in the second functional, once it is predicted to gain under 4 meV more in the first or 8 meV in the second, and that gain is counted. One that runs out of steps may have up to 50 meV left. The size correction (after Kumagai and Oba) uses a static permittivity of 39 to 104 by axis.", "Only the nearest neighbours are listed, so longer bonds may be left out.", "A shallow level's depth isn't the hybrid's own, since the model takes its mass and permittivity from the study in r²SCAN.", "The remaining notes are on the crystal's structure and ground state.", "A real form can lie above another if it is made at high pressure or temperature. DFT can also misrank two forms, as r²SCAN puts rutile above anatase, and hcp Co above bcc.", "Without spin–orbit coupling, a narrow gap in r²SCAN+rVV10 of a compound of Sb, Te, Hg or Tl can be too wide as well as too narrow."], "caution": "Some of these results are doubtful; see the notes after them.", "structure": {"cell": {"a": 4.172, "c": 10.81}, "sites": [["Ge", "3a", 0, 0, 0], ["Te", "3a", 0, 0, 0.4677]], "relaxed_in": "r²SCAN+rVV10", "starting_structure": "a calculated one from the Materials Project"}, "values": {"host_band_gap_eV": 0.56, "stable_charges": [1, 0], "further_charges_may_be_stable": true, "transition_levels": [{"charges": "+1/0", "above_valence_band_eV": 0.56, "below_conduction_band_eV": 0.0, "kind": "shallow donor"}]}, "ground_state": {"method": "r²SCAN+rVV10", "program": "our DFT code", "energy_above_hull_meV_per_atom": 24, "magnetic_order": "none"}, "notes_on_the_results": {"notes": ["VASP then relaxed the perfect cell and three of the defect's structures in DD-RSH-CAM, on the same lattice but without dispersion forces. The perfect cell's atoms moved by up to 0.01 Å, which gained 0.01 eV, and the defect's structures were given the same moves beforehand. The valence-band top is the perfect cell's highest level, moved by r²SCAN's step from its k-point to the true top, and the gap of 0.6 eV is DD-RSH-CAM's by our DFT code. These values leave out spin–orbit coupling, which narrows the ground state's gap by 0.08 eV. DD-RSH-CAM's share of exact exchange falls from 100% at short range to 3% at long range, which is the inverse of the crystal's electronic permittivity, and is half way between at 0.4 Å.", "With r²SCAN+rVV10, VASP also relaxed the states that are stable or nearly so in a larger supercell, of 100 atoms whose images lie 14.0 Å apart, and corrected them likewise. That changed their energies by −0.15 eV at +1, −0.13 eV at 0 and −0.08 eV at −1. DD-RSH-CAM wasn't run in that cell, and its energies at those charges are given the same changes.", "As the Fermi level rises through the gap, the defect's charge goes from +1 to 0. (+1/0) is shallow: no deeper state of its electron was found, and a hydrogen-like model with a calculated band mass of 0.19 free-electron masses binds it by under 0.01 eV. No negative state was found to be stable in the gap (though the crossing (+1/−1) lies only 0.23 eV inside the conduction band).", "Counting from the valence-band top, the study from r²SCAN+rVV10's energies, in HSE06's gap of 0.7 eV, has (+1/0) shallow, under 0.01 eV from the conduction-band bottom by a hydrogen-like model.", "At a charge of +1, it has 3 Ge at 2.54 to 3.35 Å, where Te had 6 Ge at 2.81 to 3.23 Å (of which 3 Ge are now 3.18 to 3.57 Å away), and lies 0.4 Å off the site.", "The defect's own relaxation in DD-RSH-CAM gained 0.01 eV at +1, 0.01 eV at 0 and 0.01 eV at −1.", "At a charge of −1 the extra electrons spread widely from each of the search's usual starting structures that settled in PBEsol, whose conduction band lies too low. So four distorted starting structures were relaxed again at a k-point where that band lies 0.08 eV higher. None gave a settled structure with those electrons localised in the gap. A DX centre isn't ruled out.", "The functionals r²SCAN+rVV10, HSE06 and DD-RSH-CAM agree that this defect can turn positive (a donor level), and that it is stable at a charge of +1 and 0. A level counts here however deep it is, and needn't dope the crystal. Further charges may be stable in each. The one level that can be compared is (+1/0): r²SCAN+rVV10, HSE06 and DD-RSH-CAM make it shallow by the same hydrogen-like model, and differ by 1% of the gap. These results aren't independent: each hybrid starts from r²SCAN+rVV10's structures and spins and tries no other charge, and r²SCAN+rVV10 takes HSE06's band edges.", "The remaining notes are on the crystal's structure and ground state.", "The crystal lies 24 meV per atom above another structure of this formula, one from Alexandria in space group R-3m, whose strongest bonds, judged by their lengths, form layers."]}, "run_times": {"this_property": ["Our DFT code, r²SCAN DFPT permittivity and Born charges with their ground state (2 atoms, 9×9×9 k-mesh, 18×18×18 k-mesh for the density and further k-points of its own for the field's response): 2.1 min on 4 vCPUs (Intel Xeon 6975P-C).", "Our DFT code, RPA@r²SCAN dielectric matrix at one q-point with its ground state (2 atoms, 2×2×2 k-mesh, 488 empty bands, 150 eV screening cutoff): 3 s on 4 vCPUs (AMD EPYC).", "Our DFT code, DD-RSH-CAM single point (2 atoms, 7×7×7 k-mesh): 14 s on 16 vCPUs (AMD EPYC).", "Our DFT code, DD-RSH-CAM's screened stand-in single point with band energies (2 atoms, 7×7×7 k-mesh, bands at 8 k-points): 44 s on 16 vCPUs (AMD EPYC).", "Our DFT code, r²SCAN single point, 2 runs (2 atoms): 4 s (9×9×9 k-mesh) and 7 s (196 k-points) on 4 vCPUs (Intel Xeon).", "Our DFT code, r²SCAN single point with band energies, 4 runs (2 atoms): from 4 s (432 k-points, bands at 45 k-points) to 12 s (432 k-points, bands at 249 k-points) on 4 vCPUs, summing to 24 s.", "Our DFT code, HSE06 single point with band energies (2 atoms, 7×7×7 k-mesh, bands at 8 k-points): 24 s on 16 vCPUs (AMD EPYC).", "Our DFT code, r²SCAN DFPT Γ-point phonons, permittivity and Born charges with their ground state (2 atoms, 9×9×9 k-mesh, 18×18×18 k-mesh for the density and further k-points of its own for the field's response): 2.0 min on 4 vCPUs (AMD EPYC).", "pydefect, finite-size charge corrections, 17 runs: 1 to 3 s each on 4 vCPUs (AMD EPYC), summing to 34 s.", "Its runs, timed or not, include those on the perfect crystal, and the semilocal search for the defect's structures."]}}